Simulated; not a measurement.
{"subject": "3C-SiC with N on 3.12% of the Si sites (1.5×10²¹ cm⁻³)", "series": ["Dopants on 3.12% of the Si sites of 3C-SiC (1.5×10²¹ cm⁻³)", "N on Si in 3C-SiC"], "host": {"name": "3C-SiC", "space_group": "F-43m", "conventional_vectors_ang": {"a": [4.357, 0.0, 0.0], "b": [0.0, 0.0, 4.357], "c": [0.0, -4.357, 0.0]}, "about": "Its lattice was relaxed beforehand in our DFT code, with r²SCAN.", "conduction_edge_at": "X", "valence_edge_at": "Γ"}, "cell": {"about": "One neutral dopant in a periodic cell with the undoped lattice, so the dopants form an ordered array, all of them substitutional, with no pairs, clusters or compensating defects. It doesn't show whether so much can be dissolved, or how much of it would be active in a real sample. In particular, one neutral dopant can't form a negative DX centre by taking another's electron.", "formula": "Si31C32N", "nearest_dopants_apart_ang": 8.7, "vectors_ang": [[8.713, 0.0, 0.0], [0.0, 8.713, 0.0], [0.0, 0.0, 8.713]]}, "structure": {"method": "r²SCAN in VASP 6.6.1 (our patched build), on a k-mesh of 3×3×3, through Γ, with our own optimiser. PBEsol first relaxed 6 starts with no symmetry in a cell of 64 atoms: the dopant on its site, with its neighbours moved out or in, with a bond broken in either of two ways, and shaken. r²SCAN then relaxed the lowest few there, each with the symmetry that it nearly had, and the best once more with no symmetry and a bond stretched. A form with less symmetry is taken only if it's lower by about 0.03 eV. In r²SCAN, a dopant whose valence differs from the replaced atom's began with a moment, and unless one is given lost it, or was lower without it. A hybrid's own relaxation, which wasn't run, might trap a carrier that this leaves free.", "site": "Si site, beside 4 C", "point_group": "3m", "keeps_the_site's_symmetry": false, "dopant's_move_ang": 0.33, "bonds_ang": ["C 1.601", "C 1.601", "C 1.601", "C 2.425"], "moment_bohr_magnetons": 1.0, "the_replaced_atom's_bonds_ang": ["C 1.887", "C 1.887", "C 1.887", "C 1.887"], "atoms_near_the_dopant_ang": ["N 0.000 0.000 0.000", "C 1.096 0.826 0.826", "C -0.826 -1.096 0.826", "C -0.826 0.826 -1.096", "C 1.400 -1.400 -1.400", "Si 0.152 1.991 1.991", "Si -1.991 -0.152 1.991", "Si -1.991 1.991 -0.152", "Si 0.215 1.946 -2.318", "Si 0.215 -2.318 1.946", "Si 2.318 -0.214 1.946", "Si 2.318 1.946 -0.214", "Si -1.946 -0.214 -2.318", "Si -1.946 -2.318 -0.214", "C -3.098 0.910 0.910", "C -0.910 0.910 3.098", "C -0.910 3.098 0.910", "Si 0.213 -2.381 -2.381", "Si 2.381 -0.213 -2.381", "Si 2.381 -2.381 -0.213", "C 1.279 -1.279 3.082", "C 1.279 3.082 -1.279", "C -3.082 -1.279 -1.279", "C 1.284 0.889 -3.450", "C 1.284 -3.450 0.889", "C 3.450 -1.284 0.889", "C 3.450 0.889 -1.284", "C -0.889 -1.284 -3.450", "C -0.889 -3.450 -1.284", "Si 0.189 -0.189 4.175", "Si 0.189 4.175 -0.189", "Si -4.175 -0.189 -0.189"], "other_forms": [{"energy_over_it_eV": 0.41, "site": "Si site, beside 4 C", "point_group": "-43m", "keeps_the_site's_symmetry": true, "dopant's_move_ang": 0.0, "bonds_ang": ["C 1.747", "C 1.747", "C 1.747", "C 1.747"]}]}, "lattice_strain": {"method": "r²SCAN in VASP 6.6.1 (our patched build): the doped cell's stress, less the undoped cell's and corrected for the plane waves' cutoff and the forces left on its atoms, over the host's stiffness. This is the strain that would free the cell, to first order, averaged over the dopant's orientations. It includes the free carriers' own effect. The bands below are at the undoped lattice, and the gap's further change is the undoped host's under this strain, in r²SCAN.", "known_error": "Against measured lattices, for 17 dopants in Si, Ge, diamond, GaAs, GaSb and two oxides, the median error in the strain over the dopants' density was 0.25 Å³, or 9%, with every sign right, which passed our check. In those oxides, Nb's in SrTiO₃ was 1% too large, and Sn's in In₂O₃ 37% too small. It has no layered host.", "mean_linear_strain_percent": -0.267, "linear_strain_over_the_dopants'_density_ang3": -1.77, "gap's_further_change_eV": -0.005}, "bands": {"method": "Each method is a self-consistent run in VASP 6.6.1 (our patched build) on the structure above, with a Gaussian smearing of 0.08 eV and no spin–orbit coupling. Our own script unfolds its orbitals by projecting them on the host's Bloch states. A doped cell's band edge is where most of the weight of the host's edge state has gone, so the dopant's own states may lie in the gap beyond it. Where the dopant splits degenerate states, an edge or valley is the mean of those that fold onto one k-point of the cell. Changes are from the same cell with no dopant, and an edge's own shift is against the mean potential at the cores of the host's atoms beyond the dopant's neighbours. A share on an atom is that of the weight within all the atoms' spheres. Carriers count as free where over half of their orbital (or 35%, if that gives a whole number of them) lies on the host's few states nearest the edge, or nearly all on its nearest dozen, and the edge itself holds some. Two filled orbitals that share one such state evenly count as one. The plane waves reach 430 eV, with the PAW files C_GW, N_GW and Si_GW. The array folds host states near the conduction edge onto each other, and the dopant's self-consistent potential mixes them. The scattering potential is the root-mean-square matrix element between those that first become nearly level, about 0.00 eV from the edge and 1.44 Å⁻¹ apart, times the cell's volume. Where a second band is nearly level at the same wavevector, the mean includes the element with it too, which may be zero by symmetry. In the Born approximation the rate of scattering between them goes as its square. It isn't a mobility, and says nothing of scattering between other states. It's left out where the dopant mixes them strongly with further levels. Levels are from the doped cell's valence edge, and their ranges are over the k-points that were run. The dopant's own are the states with over a quarter of their weight on it, within the energies that were looked at. For these levels, an edge that isn't well defined is taken as the undoped cell's, aligned by the potential at the cores, or, in a cell with no free carriers or partly filled band, as its lowest empty level, if that is higher.", "known_error": "Which of a dopant's carriers are bound, and its own levels, weren't checked against measurements, and one dopant in a cell can't be a mixture of charge states. Mo on 6.25% of In₂O₃'s In sites has no free electrons here in HSE06, though measured Mo-doped films have 2 to 5×10²⁰ cm⁻³. In our tests on F in ZnO and Al in Si, a cutoff of 620 eV with finer grids moved the meta-GGAs' change of gap, Fermi level and mass by at most 1%. For Al in 54 atoms of Si, a finer k-mesh moved HSE06's by 3%, 1% and under 1%. The array's shape matters. For 147 dopants in two shapes of cell, scaled to one concentration, r²SCAN's change of gap differed by a median of 0.012 eV (28% of it), and for one in ten by over 0.04 eV, or more than its own size.", "HSE06, a screened hybrid": {"k_mesh": "2×2×2, shifted off Γ", "spin": "It was started with a moment, and the array's moments are all parallel. An edge's level is the two spins' mean.", "outcome": "It gives no free carriers.", "moment_bohr_magnetons": {"cell": 1.0, "in_the_dopant's_sphere": 0.2, "in_its_neighbours'": 0.29}, "undoped_gap_eV": 2.223, "conduction_edge": {"shift_eV": 0.132, "weight_kept_percent": 91, "on_the_dopant_percent": 1.7, "split_in_the_minority_spin_between": [{"shift_eV": 0.009, "weight_percent": 26}, {"shift_eV": 0.153, "weight_percent": 65}], "minority_spin_over_majority_eV": -0.04}, "valence_edge": {"note": "It isn't well defined, since the dopant spreads its weight over levels that lie well apart.", "split_in_the_minority_spin_between": [{"shift_eV": -0.639, "weight_percent": 11}, {"shift_eV": -0.012, "weight_percent": 64}, {"shift_eV": 0.63, "weight_percent": 21}]}, "gap_between_the_cell's_filled_and_empty_bands_at_the_k_points_run_eV": 1.143, "scattering_potential_for_electrons_eV_ang3": 23.0, "impurity_bands_in_the_gap": [{"spin": "minority", "range_at_its_few_k_points_eV": [0.1, 0.63], "on_the_dopant_percent": 24, "on_its_neighbours_percent": 24, "can_hold_electrons": 1}, {"spin": "majority", "range_at_its_few_k_points_eV": [0.7, 1.09], "on_the_dopant_percent": 34, "on_its_neighbours_percent": 32, "can_hold_electrons": 1}], "dopant's_own_levels": [{"shell": "p", "spin": "majority", "range_at_its_few_k_points_eV": [0.91, 1.09], "on_the_dopant_percent": 35}], "energies_looked_at_eV": [-0.7, 5.9], "notes": ["Its k-mesh is too coarse to give a wide band's mean level or filling, and may part one such band into several entries."]}, "r²SCAN, a meta-GGA": {"k_mesh": "6×6×6, shifted off Γ", "spin": "It was started with a moment, and the array's moments are all parallel. An edge's level is the two spins' mean.", "outcome": "It gives no free carriers.", "moment_bohr_magnetons": {"cell": 1.0, "in_the_dopant's_sphere": 0.2, "in_its_neighbours'": 0.29}, "undoped_gap_eV": 1.72, "conduction_edge": {"shift_eV": 0.122, "weight_kept_percent": 89, "on_the_dopant_percent": 2.2, "split_in_the_minority_spin_between": [{"shift_eV": -0.015, "weight_percent": 24}, {"shift_eV": 0.144, "weight_percent": 65}], "minority_spin_over_majority_eV": -0.042}, "valence_edge": {"note": "It isn't well defined, since the dopant spreads its weight over levels that lie well apart.", "split_in_the_minority_spin_between": [{"shift_eV": -0.619, "weight_percent": 11}, {"shift_eV": -0.01, "weight_percent": 64}, {"shift_eV": 0.582, "weight_percent": 21}]}, "gap_between_the_cell's_filled_and_empty_bands_at_the_k_points_run_eV": 0.572, "scattering_potential_for_electrons_eV_ang3": 24.0, "impurity_bands_in_the_gap": [{"spin": "minority", "mean_eV": 0.37, "range_eV": [0.07, 0.58], "filled_percent": 100, "on_the_dopant_percent": 22, "on_its_neighbours_percent": 25, "can_hold_electrons": 1}, {"spin": "majority", "mean_eV": 1.0, "range_eV": [0.74, 1.13], "filled_percent": 100, "on_the_dopant_percent": 36, "on_its_neighbours_percent": 31, "can_hold_electrons": 1}], "dopant's_own_levels": [{"shell": "p", "lies": "in the gap", "spin": "majority", "mean_eV": 1.0, "range_eV": [0.79, 1.13], "filled_percent": 100, "on_the_dopant_percent": 36}], "energies_looked_at_eV": [-1.0, 5.3]}, "TASK, a meta-GGA made for band gaps": {"k_mesh": "6×6×6, shifted off Γ", "spin": "It was started with a moment, and the array's moments are all parallel. An edge's level is the two spins' mean.", "outcome": "It gives no free carriers.", "moment_bohr_magnetons": {"cell": 1.0, "in_the_dopant's_sphere": 0.24, "in_its_neighbours'": 0.28}, "undoped_gap_eV": 1.99, "conduction_edge": {"shift_eV": 0.119, "weight_kept_percent": 85, "on_the_dopant_percent": 2.8, "split_in_the_minority_spin_between": [{"shift_eV": -0.13, "weight_percent": 20}, {"shift_eV": 0.158, "weight_percent": 65}, {"shift_eV": 0.377, "weight_percent": 10}], "minority_spin_over_majority_eV": -0.056}, "valence_edge": {"note": "It isn't well defined, since the dopant spreads its weight over levels that lie well apart.", "split_in_the_minority_spin_between": [{"shift_eV": -0.662, "weight_percent": 11}, {"shift_eV": 0.004, "weight_percent": 64}, {"shift_eV": 0.624, "weight_percent": 21}]}, "gap_between_the_cell's_filled_and_empty_bands_at_the_k_points_run_eV": 0.633, "conduction_band_at_the_level_that_one_electron_for_each_dopant_would_reach": {"slope_over_the_undoped_band's": 0.91, "at_each_pair_of_k_points": [0.93, 0.9], "with_only_the_seven_nearest_put_down_to_the_array": 0.9, "with_the_array's_own_slowing": 0.83, "weight_kept_percent": 79, "on_the_dopant_percent": 5.7, "mostly_in_its_shell": "s", "on_the_replaced_atom_when_undoped_percent": 2.3}, "impurity_bands_in_the_gap": [{"spin": "minority", "mean_eV": 0.4, "range_eV": [0.08, 0.62], "filled_percent": 100, "on_the_dopant_percent": 20, "on_its_neighbours_percent": 26, "can_hold_electrons": 1}, {"spin": "majority", "mean_eV": 1.09, "range_eV": [0.83, 1.23], "filled_percent": 100, "on_the_dopant_percent": 34, "on_its_neighbours_percent": 33, "can_hold_electrons": 1}], "dopant's_own_levels": [{"shell": "p", "lies": "in the gap", "spin": "majority", "mean_eV": 1.09, "range_eV": [0.88, 1.23], "filled_percent": 100, "on_the_dopant_percent": 34}], "energies_looked_at_eV": [-0.8, 5.6]}, "LAK, a meta-GGA made for gaps and bonding": {"k_mesh": "6×6×6, shifted off Γ", "spin": "It was started with a moment, and the array's moments are all parallel. An edge's level is the two spins' mean.", "outcome": "It gives no free carriers.", "moment_bohr_magnetons": {"cell": 1.0, "in_the_dopant's_sphere": 0.21, "in_its_neighbours'": 0.29}, "undoped_gap_eV": 2.134, "conduction_edge": {"shift_eV": 0.111, "weight_kept_percent": 86, "on_the_dopant_percent": 2.4, "split_in_the_minority_spin_between": [{"shift_eV": -0.089, "weight_percent": 21}, {"shift_eV": 0.147, "weight_percent": 65}, {"shift_eV": 0.349, "weight_percent": 9}], "minority_spin_over_majority_eV": -0.042}, "valence_edge": {"note": "It isn't well defined, since the dopant spreads its weight over levels that lie well apart.", "split_in_the_minority_spin_between": [{"shift_eV": -0.607, "weight_percent": 11}, {"shift_eV": -0.006, "weight_percent": 64}, {"shift_eV": 0.621, "weight_percent": 20}]}, "gap_between_the_cell's_filled_and_empty_bands_at_the_k_points_run_eV": 0.795, "impurity_bands_in_the_gap": [{"spin": "minority", "mean_eV": 0.41, "range_eV": [0.12, 0.62], "filled_percent": 100, "on_the_dopant_percent": 23, "on_its_neighbours_percent": 25, "can_hold_electrons": 1}, {"spin": "majority", "mean_eV": 1.12, "range_eV": [0.88, 1.25], "filled_percent": 100, "on_the_dopant_percent": 36, "on_its_neighbours_percent": 33, "can_hold_electrons": 1}], "dopant's_own_levels": [{"shell": "p", "lies": "in the gap", "spin": "majority", "mean_eV": 1.12, "range_eV": [0.93, 1.25], "filled_percent": 100, "on_the_dopant_percent": 36}], "energies_looked_at_eV": [-0.8, 5.7]}, "agreement": "The methods agree on the number of free carriers."}, "run_times": ["PBEsol relaxation of a doped cell in VASP, 6 runs (64 atoms): 199 to 392 s each on 8 vCPUs (AMD EPYC).", "r²SCAN relaxation of a doped cell in VASP, 2 runs (64 atoms): 513 to 825 s each on 16 vCPUs (AMD EPYC).", "r²SCAN relaxation of a doped cell in VASP (64 atoms): 1,642 s on 32 vCPUs (AMD EPYC).", "r²SCAN stress of the doped cell in VASP (64 atoms): 755 s on 32 vCPUs (AMD EPYC).", "r²SCAN stress of the undoped cell in VASP (64 atoms): 583 s on 8 vCPUs (AMD EPYC).", "r²SCAN bands of the doped cell in VASP (64 atoms): 988 s on 32 vCPUs (AMD EPYC).", "r²SCAN bands of the undoped cell in VASP (64 atoms): 309 s on 32 vCPUs (AMD EPYC).", "TASK bands of the doped cell in VASP (64 atoms): 516 s on 32 vCPUs (AMD EPYC).", "TASK bands of the undoped cell in VASP (64 atoms): 179 s on 32 vCPUs (AMD EPYC).", "LAK bands of the doped cell in VASP (64 atoms): 843 s on 32 vCPUs (AMD EPYC).", "LAK bands of the undoped cell in VASP (64 atoms): 204 s on 32 vCPUs (AMD EPYC).", "HSE06 bands of the doped cell in VASP (64 atoms): 2,089 s on 32 vCPUs (AMD EPYC).", "HSE06 bands of the undoped cell in VASP (64 atoms): 603 s on 32 vCPUs (AMD EPYC)."]}